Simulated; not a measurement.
{"formula": "Hf2FePd", "space_group": "P4/mmm", "property": "magnetocrystalline anisotropy and orbital moments", "method": {"name": "r²SCAN with spin–orbit coupling, in the projected form, by second variation, summed by tetrahedra", "program": "dft", "known_error": "On 20 ferromagnetic metals in our tests, given their measured structures and orders, it had the measured easy direction for 16 and the anisotropy constant within a factor of two for 10, but another order can reverse its sign. r²SCAN has no unique form for spins that can tilt. On 60 random magnets with small cells, in the DFT code but with smearing, older PAW data and coarser k-meshes, the spin–orbit part in its multicollinear form, which we trust less, differed from the projected form's by a median of 21%, and had the other sign for 6. In the projected form, second variation came within 10% of self-consistent runs for 56 of the 58 of those that had both."}, "notes": ["With so heavy an element, second variation can be a third off a self-consistent result.", "The anisotropy is for 0 K, and includes the dipolar energy. We haven't tested the orbital moments against measurements.", "The remaining notes are on the crystal's structure and ground state.", "r²SCAN puts the magnetic metals Cr, Fe and Co too low in energy beside many of their compounds, so one that has been made can seem unstable, most of all where that element is among its competing phases.", "r²SCAN can give a metal moments that are too large, or that the real one lacks, and can choose the wrong order."], "values": {"anisotropy_constant_MJ_per_m3": 0.67, "anisotropy_energy_meV_per_magnetic_atom": 0.28, "easy_axis": "c", "direction_is_clear_of_the_k_point_error": true, "orbital_moments_μB": {"spins along c": {"Hf": -0.03, "Fe": 0.043}, "spins along a": {"Hf": -0.024, "Fe": 0.035}}}, "structure": {"cell": {"a": 3.209, "c": 6.596}, "sites": [["Hf", "2g", 0, 0, 0.2332], ["Fe", "1c", 0.5, 0.5, 0], ["Pd", "1d", 0.5, 0.5, 0.5]], "relaxed_in": "r²SCAN", "starting_structure": "a calculated one from the Alexandria database"}, "ground_state": {"method": "r²SCAN", "program": "dft", "energy_above_hull_meV_per_atom": 44, "magnetic_order": "antiferromagnetic"}, "notes_on_the_results": {"notes": ["In the calculated order, spins are parallel out to 6.42 Å, and opposed in all of the Fe–Fe pairs at 6.60 Å and in none at 7.18 Å. The real crystal's pattern can be another.", "Spin–orbit coupling is added to the collinear state by second variation. In r²SCAN the spin moments within atomic spheres are Hf ±0.23, Fe ±1.73 μB.", "The easy axis is c. Spins at right angles to it, along a, cost 0.284 meV per magnetic atom more, so K = 0.67 MJ/m³, to within about 0.07 from the k-points and how they are summed.", "In meV per magnetic atom, the energy along a less that along c is made of +0.235 from spin–orbit coupling in second variation with smearing, +0.063 from removing the smearing and −0.014 from the dipolar fields between the atoms (without a sample's shape). Half the change in each element's spin–orbit energy is Hf +0.105, Fe −0.036, Pd +0.128. That splits what two elements cause together equally between them, and would add up to the first part if second order were exact.", "Orbital moments are means over a site's atoms, projected on orthogonalised (Löwdin) atomic orbitals, in second variation, and positive where parallel to the atom's spin.", "The dipolar part is summed over the spin density of the run without spin–orbit coupling. It leaves out each atom's field on itself, taking an atom to be all the points that lie nearest to it.", "In its projected form, r²SCAN sees the spin density only along the direction that is being tested, so a tilt of the spins away from that direction has no exchange field.", "The finest k-mesh has 7,776 points. The directions' energies are summed on it by tetrahedra, which have no smearing but converge more slowly with the k-mesh. The density, the spin and orbital moments and the elements' shares have a Gaussian smearing of 0.1 eV. The PAW data and the cutoff, of 561 eV, are the defaults of the DFT code."]}, "run_times": {"this_property": ["r²SCAN single point (8 atoms, 288 k-points, spin-polarised): 32 s on 4 vCPUs (Intel Xeon).", "NumPy and SciPy, dipolar sum over the spin density: 6 s on 4 vCPUs (Intel Xeon).", "r²SCAN single point with force-theorem magnetic anisotropy, continued from the converged state, 2 runs (8 atoms, 288 k-points, spin-polarised): 4.5 min (2,304-point k-mesh for the non-self-consistent bands) and 9.2 min (7,776-point k-mesh for the non-self-consistent bands) on 4 vCPUs (Intel Xeon).", "Together these used 57 vCPU-minutes."]}}